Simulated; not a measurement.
{"formula": "Hg4TeSe3", "space_group": "Pmn2_1", "property": "Bader charges", "method": {"name": "r²SCAN+rVV10, with Bader's analysis of the density", "program": "our DFT code", "known_error": "In our tests on over 100 crystals, our DFT code's and VASP's mean charges of an element differed by 0.01 e in the median, and by about 0.3 e at most, in perchlorates, where our DFT code's match a calculation with all the electrons."}, "notes": ["A Bader charge is not an oxidation state: in a salt it's usually smaller, and in an alloy it also counts how the atoms share the space.", "Our own script averages the atoms' charges, and gives any maximum of the density on a bond between two like atoms of a non-metal or metalloid to those atoms.", "Electrons between the atoms, as in an electride, count as an atom's unless the density has a maximum there.", "The values leave out spin–orbit coupling.", "The remaining notes are on the crystal's structure and ground state.", "The ground state's band edges weren't searched for again with spin–orbit coupling, so its gap with that may be too wide. The ground state's two gaps alone don't show whether spin–orbit coupling has inverted the bands."], "caution": "The crystal's structure or ground state is in some doubt; see the notes after the results.", "structure": {"cell": {"a": 8.812, "b": 7.63, "c": 7.231}, "sites": [["Hg", "2a", 0, 0.1567, 0], ["Hg", "2a", 0, 0.8169, 0.4821], ["Hg", "4b", 0.2425, 0.661, 0.9761], ["Te", "2a", 0, 0.1645, 0.6102], ["Se", "2a", 0, 0.825, 0.1116], ["Se", "4b", 0.2473, 0.3343, 0.1078]], "relaxed_in": "r²SCAN+rVV10", "starting_structure": "a calculated one from the Alexandria database"}, "values": {"mean_charges_e": {"Hg": 0.37, "Te": -0.16, "Se": -0.44}, "mean_basin_volumes_Å3": {"Hg": 27.9, "Te": 38.5, "Se": 31.0}}, "ground_state": {"method": "r²SCAN+rVV10", "program": "our DFT code", "energy_above_hull_meV_per_atom": 27, "magnetic_order": "none"}, "notes_on_the_results": {"notes": ["The remaining notes are on the crystal's structure and ground state.", "The ground state's bands, in r²SCAN+rVV10, touch or overlap only slightly, and that functional can close a real gap."]}, "run_times": {"this_property": ["Our DFT code, r²SCAN+rVV10 single point with Bader charges (16 atoms, 200 k-points): 38 s on 16 vCPUs (AMD EPYC)."]}}